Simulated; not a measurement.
{"formula": "KYbSiS4", "space_group": "P2_1", "property": "lattice thermal conductivity", "of": {"temperature_K": 300}, "method": {"name": "the phonons' Boltzmann equation with three-phonon, four-phonon and isotope scattering but none by spins, and wave-like tunnelling between branches, on forces from r²SCAN", "program": "The DFT code, phono3py 4.13 and FourPhonon 1.3, with our own scripts for the force constants", "known_error": "In our test of r²SCAN near 300 K on 44 crystals that are bonded in three dimensions, it lay typically 13% above single crystals' measured values and 50% above polycrystals', and one in ten was off by a factor of 2. None of those was a metal or a magnet, or held hydrogen."}, "notes": ["The conductivity is a mean over directions, for the perfect lattice as it is at 0 K, whether or not that survives to this temperature.", "The force constants were fitted to the forces in 70 randomly displaced supercells, without the long-range forces of Born charges, for which the crystal's gap in r²SCAN is too narrow.", "The strongest bonds set the cubic forces' share, which says little of a loosely held atom.", "The carriers' medians are weighted by the heat that each mode carries, and that of the free path needn't be the product of the other two. These medians follow whichever modes still carry the heat, so more scattering can raise them.", "The carriers' speed along a direction is only its part that way, and the figures that name no direction are of the mean.", "Branches are counted from the lowest at each wavevector.", "The phonons' mesh has 567 wavevectors, and a listed mode's share of the heat is that of all its equivalent wavevectors together. The modes nearest Γ also stand for the longer waves that the mesh misses, so their shares, and those of the lowest frequencies, depend on the mesh.", "Tunnelling between branches is in the conductivity, and is left out of the shares of the heat and of the medians.", "The heat capacity and the diffusivity too are the vibrations' alone.", "Wavevectors q are in the reciprocal axes of the conventional cell.", "The values leave out spin–orbit coupling.", "The remaining notes are on the crystal's structure and ground state.", "r²SCAN binds trivalent Yb too weakly, by about 0.6 eV for each Yb atom beyond its usual error, and divalent YbCl₂ by 0.4, in our tests against measurement. It also puts Yb's filled 4f levels too high, which narrows the gap of a compound of divalent Yb or closes it.", "Beside the open 4f shell of trivalent Ce, Eu or Yb, the gap in r²SCAN usually opens at the 4f levels, and was 4 to 8 times too narrow in our tests on five oxides.", "r²SCAN can choose the wrong magnetic order, or give one to a crystal that really has none."], "caution": "The crystal's structure or ground state is in some doubt; see the notes after the results.", "values": {"conductivity_W_per_m_K": 1.0, "conductivity_by_axis_W_per_m_K": {"a": 1.4, "b": 1.1, "c": 0.62}, "principal_conductivities_W_per_m_K": [0.51, 1.1, 1.4], "isotopically_pure_conductivity_W_per_m_K": 1.0, "conductivity_in_100_nm_grains_W_per_m_K": 0.79, "conductivity_by_axis_within_one_100_nm_grain_W_per_m_K": {"a": 1.1, "b": 0.9, "c": 0.45}, "frequency_below_which_heat_is_carried_in_100_nm_grains_cm-1": {"50%": 35, "90%": 75}, "percent_of_heat_by_the_lowest_three_branches_in_100_nm_grains": 86, "lattice_thermal_diffusivity_mm2_per_s": 0.7, "isochoric_heat_capacity_MJ_per_m3_K": 1.49, "heat_carriers": {"median_free_path_nm": 25, "median_speed_km_per_s": 2.1, "median_lifetime_ps": 9.8, "percent_of_heat_capacity_that_carries_half_the_heat": 0.54}, "heat_carriers_along_the_best_direction": {"median_speed_km_per_s": 1.8, "median_lifetime_ps": 8.2, "percent_of_heat_capacity_that_carries_half_the_heat": 0.34}, "heat_carriers_along_the_worst_direction": {"median_speed_km_per_s": 1.4, "median_lifetime_ps": 20, "percent_of_heat_capacity_that_carries_half_the_heat": 0.14}, "frequency_below_which_heat_is_carried_cm-1": {"50%": 32, "90%": 62}, "percent_of_heat_by_frequency_cm-1": {"0 to 20": 19, "20 to 40": 46, "40 to 60": 24, "60 to 80": 4, "80 to 100": 1, "100 to 120": 1, "over 120": 5}, "percent_of_heat_by_branch": {"1": 26, "2": 30, "3": 34, "4": 2, "5": 1, "6": 0, "7 to 42": 8}, "modes_that_carry_the_most_heat": [{"branch": 3, "at": "q = (1/9, 0, 0)", "equivalent_wavevectors": 2, "frequency_cm-1": 25, "speed_km_per_s": 4.3, "lifetime_ps": 36, "percent_of_heat": 5.5}, {"branch": 3, "at": "q = (1/9, 1/9, 0)", "equivalent_wavevectors": 4, "frequency_cm-1": 32, "speed_km_per_s": 3.8, "lifetime_ps": 16, "percent_of_heat": 3.3}, {"branch": 3, "at": "q = (0, 1/9, 0)", "equivalent_wavevectors": 2, "frequency_cm-1": 23, "speed_km_per_s": 3.9, "lifetime_ps": 25, "percent_of_heat": 3.0}, {"branch": 2, "at": "q = (1/9, 1/9, 0)", "equivalent_wavevectors": 4, "frequency_cm-1": 22, "speed_km_per_s": 2.5, "lifetime_ps": 28, "percent_of_heat": 2.6}, {"branch": 3, "at": "q = (0, 1/9, 1/7)", "equivalent_wavevectors": 4, "frequency_cm-1": 26, "speed_km_per_s": 3.3, "lifetime_ps": 13, "percent_of_heat": 2.0}, {"branch": 2, "at": "q = (0, 1/9, 0)", "equivalent_wavevectors": 2, "frequency_cm-1": 13, "speed_km_per_s": 2.2, "lifetime_ps": 51, "percent_of_heat": 1.9}, {"branch": 1, "at": "q = (1/9, 0, 0)", "equivalent_wavevectors": 2, "frequency_cm-1": 12, "speed_km_per_s": 2.3, "lifetime_ps": 38, "percent_of_heat": 1.7}, {"branch": 3, "at": "q = (0, 0, 1/7)", "equivalent_wavevectors": 2, "frequency_cm-1": 19, "speed_km_per_s": 3.0, "lifetime_ps": 21, "percent_of_heat": 1.6}], "heat_capacity_weighted_anharmonic_linewidth_percent_of_frequency": 3.2, "cubic_forces_at_classical_thermal_displacements_percent_of_harmonic": 19, "four_phonon_percent_of_heat_carrying_phonons_scattering": 9, "tunnelling_percent_of_conductivity": 9}, "structure": {"cell": {"a": 6.398, "b": 6.619, "c": 8.54, "beta": 107.35}, "sites": [["K", "2a", 0.2347, 0, 0.4359], ["Yb", "2a", 0.2658, 0.97, 0.947], ["Si", "2a", 0.2797, 0.5182, 0.1737], ["S", "2a", 0.0735, 0.5758, 0.9329], ["S", "2a", 0.0827, 0.5195, 0.3313], ["S", "2a", 0.4779, 0.2479, 0.7804], ["S", "2a", 0.4717, 0.2515, 0.1973]], "relaxed_in": "r²SCAN", "starting_structure": "a measured one from the Crystallography Open Database"}, "ground_state": {"method": "r²SCAN", "program": "dft", "energy_above_hull_meV_per_atom": 0, "magnetic_order": "antiferromagnetic"}, "notes_on_the_results": {"notes": ["The direction of the lowest principal value lies 2° from the normal to a and b.", "The forces are those of the antiferromagnetic state that was calculated, at 0 K. Its spins then have less symmetry than the crystal, so the fit averages the force constants over their domains, and misses the harmonic forces by 1.1%. Heat that the spins carry is left out, and so is their scattering of phonons. That scattering would lower the lattice's part, above all where the spins are disordered. In our test at 300 K, MnF₂, MnO and MnTe, and NiO and Fe₂O₃ with a U, came out at 0.7 to 1.4 times their measured conductivities, but Cr₂O₃ at 3.4 times.", "The conductivity would be 10% higher without four-phonon scattering, and unchanged in the relaxation-time approximation.", "Our own correction for the longest sound waves, which phono3py's mesh samples poorly, gives 15% of the conductivity.", "The grains' walls are taken to scatter every phonon. The conductivity in grains includes 0.10 W/(m K) of tunnelling, which was calculated again with the walls' scattering added to the modes' widths. The values by axis within one grain include tunnelling.", "Tunnelling isn't calculated again for the mean values without four-phonon scattering and with one isotope of each element, but is held at 0.10 W/(m K).", "By the fitted force constants, the lowest optical mode at Γ is 70 cm⁻¹, with 85% of its kinetic energy on K and 13% on Yb; and the lowest mode of the waves that double the cell, at q = (0, 0, 1/2), is 23 cm⁻¹, moving the atoms mostly along b, with 55% of its kinetic energy on Yb and 35% on S. Under 40 cm⁻¹ the fit can be off by tens of cm⁻¹, and can hide a weak instability. A mode can be low because its atoms are heavy, so these shares needn't show which atom is held most loosely.", "A separate calculation of its harmonic spectrum, by frozen waves, found no imaginary mode at its own wavevectors.", "The remaining notes are on the crystal's structure and ground state.", "Learned potentials relaxed some other structures of this formula and put them higher, and DFT didn't calculate them, so one may still be lower."]}, "run_times": {"this_property": ["Drawing of randomly displaced supercells: 3 s on 4 vCPUs (AMD EPYC).", "r²SCAN single point, 74 runs (spin-polarised): from 64 s (84 atoms, 8 k-points) to 8.8 min (140 atoms, 18 k-points) on 16 vCPUs (AMD EPYC), summing to 4.4 h.", "phono3py and FourPhonon, phonon Boltzmann transport with three-phonon scattering and randomly sampled four-phonon processes, after a fit of force constants to given forces (14 atoms, 567 three-phonon q-points): 7.2 min on 16 vCPUs (AMD EPYC).", "Together these used 72 vCPU-hours."]}}